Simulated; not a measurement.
{"subject": "Diffusion of one Ir adatom at a close-packed step of Al(100)", "series": ["Adatoms at a close-packed step of Al(100), in which the adatom changes", "Ir adatoms at a close-packed step of metals' fcc (100) faces, in which the substrate's metal changes"], "substrate": "The cell has Al₈₀ and one adatom, in 11.28 × 12.93 Å at 84°, and is 23.8 Å high. It was cut from the fcc crystal (a = 3.990 Å in r²SCAN+rVV10), with close-packed rows along x, and its lowest 40 atoms are held. The slab is the vicinal (9 1 1) face, whose straight steps have no kinks and lie only four or five rows apart. The clean slab was relaxed in each semilocal method, also from one random shake, which found nothing lower by over 0.02 eV. No other reconstruction was tried, whatever the real face does.", "method": {"r²SCAN+rVV10": "Plane-wave PAW in the DFT code, with a cutoff of 570 eV (the middle of a smooth one), 3 × 3 k-points centred on Γ, Gaussian smearing of 0.15 eV extrapolated to zero, and a dipole correction. Sites and saddles were run without spin, unless a test of each found a lower magnetic state. Each site and saddle is converged to 0.03 eV/Å on DFT's own forces, and each saddle's DFT curvature along its path is negative or nearly zero, unless a doubt says otherwise. Forces had an SCF tolerance of 1e-6 eV an atom, which is looser than the default. Each energy had the default, and the program's search for lower electronic states.", "PBEsol": "Converged in the same way at its own lattice constant (+0.6%), with a cutoff of 420 eV. Its points began at r²SCAN+rVV10's, and it had no search of its own for other sites or paths.", "RPBE": "Converged in the same way at its own lattice constant (+1.9%), with a cutoff of 420 eV. Its points began at r²SCAN+rVV10's, and it had no search of its own for other sites or paths.", "search": "The learned potential PET-MAD-S v1.6.0, corrected to this case's 20 r²SCAN+rVV10 points, proposed the structures. From 20 unlike places it found 1 site and traced 1 path between sites. Exchange with the surface's atoms isn't covered. Every energy here is DFT's, but which sites a saddle joins, and the stability of each point in other directions, rest on that corrected potential.", "left_out": "The energies have no zero-point or thermal part, and no spin–orbit coupling. The cell is neutral, and the surface has no defects but those named."}, "known_errors": ["Against 5 measured barriers along steps, r²SCAN+rVV10's median error is 35% (0.27 eV), and against 10 measured Ehrlich–Schwoebel barriers it is 0.15 eV (120% of their mean size), with 0.68 eV the worst. PBEsol's are 39% and 136%, and RPBE's 30% and 98%. Always guessing the median measured value would err by 18% and 0.05 eV (44%), so both miss our marks. It was noticed afterwards that one measured descent probably counts from a trap at the step's brink. Counted so, r²SCAN+rVV10's median error falls to 0.10 eV (85%), which still misses. Real steps have kinks, at which descent can be easier. On flat faces, mostly of metals, r²SCAN+rVV10's barriers have a median error of 26% against 87 measurements, which misses our mark of 20%.", "Against 26 measured adsorption energies of metal atoms, nearly all on metals, r²SCAN+rVV10's median error is 26% (0.53 eV; always guessing the measured median gives 15%), and it binds too strongly in 21. That misses our mark of 10%.", "A harder search from other starts, begun on another potential, was made for 7 random cases of this sort (1 slower one had not ended, and may do worse). It changed none of 27 barriers by over 0.03 eV, and 1 more had a value in only one of the searches. Rearranged structures are only met by chance, and it met one over 0.1 eV below the usual search's lowest in none of those cases.", "In 4 random cases at steps, one more layer with a finer k-mesh and more vacuum changed barriers by a mean of 0.02 eV (4% of their mean size) and at most 0.05 eV, and adsorption energies by a mean of 0.01 eV (1% or less of their mean size) and at most 0.01 eV. It changed one case's Ehrlich–Schwoebel barriers by more, from +0.09 to -0.06 eV by a hop, and from -0.07 to -0.16 by exchange. Wider terraces weren't tried. "], "meanings": "An adsorption energy is from the clean slab and the free atom, and is negative where the atom binds. The terrace's hop runs along the step, between the first and second rows behind the edge's own. A barrier for descending counts from the lowest site at the brink, or from the terrace's if the brink has none. An Ehrlich–Schwoebel barrier is the descent's saddle less that of the terrace's hop. In an exchange the adatom takes the place of an atom of the edge, and pushes it out to the step's foot. Exchange on the terrace and along the foot isn't covered, though on some (100) faces it is the terrace's easier move.", "doubts": ["Some of these results are doubtful; see the notes after them."], "energies_eV": {"adsorption energy at the step's foot": {"r²SCAN+rVV10": -8.276, "PBEsol": -9.152, "RPBE": -7.557}}, "not_found": ["r²SCAN+rVV10 has no barrier for hopping on the terrace, as its search found no stable site or no path for that.", "r²SCAN+rVV10 has no barrier for descending by a hop, as the paths that were tried lead down into a rearranged structure.", "The adsorption energy in the rearranged structure isn't given in r²SCAN+rVV10, as a structure that it uses has a whole endless row of the surface slid along, which only so small a cell allows."], "agreement_between_methods": ["The barrier for hopping along the step's foot spans 0.089 eV among these 3 methods, or 10% of their mean size.", "The adsorption energy at the step's foot spans 1.595 eV among these 3 methods, or 19% of their mean size.", "They agree on the sign of each energy that more than one of them gives."], "sites_and_saddles_in_r²SCAN+rVV10": {"site at the step's foot": {"nearest_neighbours_A": "1 Al at 2.34, 1 Al at 2.35, 1 Al at 2.41, 1 Al at 2.42, 1 Al at 2.44, 1 Al at 2.64", "distance_beyond_the_edge's_row_A": 2.82, "height_over_the_edge's_row_A": -1.49, "most_displaced_atom_of_the_slab": "Al, by 0.56 Å", "adatom's_Hirshfeld_moment_muB": 0.0, "change_in_the_work_function_eV": 0.04, "atoms_around_the_adatom_A": "Ir 0.00 0.00 0.00; Al 1.81 -1.32 -0.69; Al -1.84 -1.29 -0.69; Al -1.63 1.78 -0.01; Al 1.54 1.87 0.02; Al -0.03 0.54 -2.38; Al -0.02 -2.47 0.94; Al -0.03 -2.28 -2.90; Al 2.84 0.55 -2.48; Al -2.92 0.54 -2.49; Al -0.03 3.36 -2.01"}, "saddle along the step's foot": {"nearest_neighbours_A": "1 Al at 2.28, 1 Al at 2.45, 1 Al at 2.47, 1 Al at 2.55, 1 Al at 2.60", "distance_beyond_the_edge's_row_A": 1.95, "height_over_the_edge's_row_A": -0.22, "most_displaced_atom_of_the_slab": "Al, by 1.02 Å, with its neighbours 1 Ir at 2.55, 1 Al at 2.63, 1 Al at 2.71 Å", "adatom's_Hirshfeld_moment_muB": 0.0, "change_in_the_work_function_eV": 0.02, "adatom's_rough_share_of_the_motion_along_the_path": 0.25, "atoms_around_the_adatom_A": "Ir 0.00 0.00 0.00; Al -0.02 -0.24 -2.26; Al 1.36 -2.04 0.14; Al -1.50 -1.97 0.04; Al 2.39 0.27 -0.86; Al 0.05 2.33 -1.14; Al -2.74 -0.02 -1.51; Al -0.02 -3.02 -2.29; Al -2.79 2.71 -1.32; Al 1.48 1.59 -3.56"}, "rearranged structure": {"nearest_neighbours_A": "1 Al at 2.43, 1 Al at 2.44, 1 Al at 2.47, 2 Al at 2.50, 1 Al at 2.53, 1 Al at 2.64, 1 Al at 2.67", "distance_beyond_the_edge's_row_A": 4.33, "height_over_the_edge's_row_A": -2.71, "most_displaced_atom_of_the_slab": "Al, by 2.16 Å, with its neighbours 1 Ir at 2.44, 1 Al at 2.58, 1 Al at 2.67 Å", "adatom's_Hirshfeld_moment_muB": 0.0, "change_in_the_work_function_eV": -0.11, "atoms_around_the_adatom_A": "Ir 0.00 0.00 0.00; Al -2.10 -0.50 1.11; Al 2.06 0.31 1.27; Al 1.51 -1.23 -1.52; Al -1.49 -1.24 -1.57; Al -1.51 1.68 -1.08; Al 1.48 1.72 -1.11; Al -0.03 -2.59 0.49; Al -0.02 2.39 1.19; Al -0.01 0.58 -3.26; Al 2.87 -2.85 0.37; Al -2.83 2.71 1.19; Al -2.86 -2.99 0.39"}}, "clean_surface": {"work_function_eV": {"r²SCAN+rVV10": 4.39, "PBEsol": 4.31, "RPBE": 4.2}}, "free_atom": {"moment_muB": {"r²SCAN+rVV10": 3.0, "PBEsol": 3.0, "RPBE": 3.0}}, "notes_on_the_results": {"doubts": ["At the top of the barrier for hopping along the step's foot, one of the slab's atoms is 1.0 Å out of its place in r²SCAN+rVV10. So that route isn't the plain hop over a bridge.", "The search met a structure in which the atom has gone beneath the surface, or displaced or reacted with its atoms, and which is 0.81 eV lower in r²SCAN+rVV10. So any barriers are those of a metastable adatom, and the barrier to that structure, which wasn't calculated, may be lower.", "In r²SCAN+rVV10 a path between sites leads down into a rearranged structure, on the corrected potential. It wasn't counted as a hop, so the atom may well sink or react before it hops, and no rates are given."]}, "run_times": ["r²SCAN+rVV10 relaxation of a bulk metal in the DFT code (1 atoms): 7 s on 8 vCPUs (AMD EPYC).", "r²SCAN+rVV10 relaxation of a clean slab (80 atoms): 227 s on 16 vCPUs (Intel Xeon 6975P-C).", "search for sites and paths on the learned potential PET-MAD-S v1.6.0 (81 atoms): 466 s on 8 vCPUs (Intel Xeon).", "r²SCAN+rVV10 single points that steer the search in the DFT code, 3 runs (81 atoms): 11 to 17 s each on one H100.", "search for sites and paths on the learned potential PET-MAD-S v1.6.0, corrected to the DFT points so far, 4 runs (81 atoms): 223 to 852 s each on 8 vCPUs (AMD EPYC).", "r²SCAN+rVV10 points that settle a minimum, and its search for lower states, in the DFT code, 2 runs (81 atoms): 35 to 51 s each on one H100.", "r²SCAN+rVV10 points that settle a saddle, and its search for lower states, in the DFT code, 3 runs (81 atoms): 30 to 67 s each on one H100.", "r²SCAN+rVV10 single point of a clean slab, with the search for lower states, in the DFT code (80 atoms): 19 s on one H100.", "r²SCAN+rVV10 states of a free atom in the DFT code (1 atoms): 242 s on 8 vCPUs (AMD EPYC).", "PBEsol relaxation of a bulk metal in the DFT code (1 atoms): 5 s on 8 vCPUs (AMD EPYC).", "PBEsol relaxation of a clean slab, 2 runs (80 atoms): 22 to 77 s each on 16 vCPUs (Intel Xeon).", "PBEsol single point of a clean slab, with the search for lower states, in the DFT code (80 atoms): 128 s on 16 vCPUs (Intel Xeon).", "PBEsol states of a free atom in the DFT code (1 atoms): 30 s on 8 vCPUs (AMD EPYC).", "PBEsol points that settle a minimum, and its search for lower states, in the DFT code (81 atoms): 35 s on one H100.", "PBEsol points that settle a saddle, and its search for lower states, in the DFT code, 2 runs (81 atoms): 30 to 32 s each on one H100.", "RPBE relaxation of a bulk metal in the DFT code (1 atoms): 6 s on 8 vCPUs (AMD EPYC).", "RPBE relaxation of a clean slab, 2 runs (80 atoms): 27 to 114 s each on 16 vCPUs (Intel Xeon, Intel Xeon 6975P-C).", "RPBE single point of a clean slab, with the search for lower states, in the DFT code (80 atoms): 258 s on 16 vCPUs (AMD EPYC 9755).", "RPBE states of a free atom in the DFT code (1 atoms): 49 s on 8 vCPUs (AMD EPYC).", "RPBE points that settle a minimum, and its search for lower states, in the DFT code (81 atoms): 27 s on one H100.", "RPBE points that settle a saddle, and its search for lower states, in the DFT code, 2 runs (81 atoms): 30 to 39 s each on one H100."]}